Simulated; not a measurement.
{"series": "A molecule breaks one of a surface atom's bonds (the etchant: H₂O; the proton's relay: none; the surface: amorphous SiO₂ with 1.4 free OH per nm²; the site: 1; the atom's end groups at first: F; the kind of bond: one to the solid; the earlier steps' gas: HF)", "what_changes": "the number of earlier steps on that atom", "about": "These values are gathered from the members' own records, and the series may have further members that aren't given here. A pair of members is compared in the methods that have both. The methods disagree on it if two put it in opposite orders, each by more than any stated margin, and it's otherwise too close to tell if one is within that margin. Signs are counted likewise. A percentage is null where the mean size is within the margin. Agreement between methods doesn't show that they're right.", "quantities": [{"quantity": "the barrier from the lowest earlier minimum on the surface to the saddle, in eV", "methods_and_checks": ["Plane-wave PAW DFT on slabs in VASP 6.6.1, with no zero-point terms. A learned potential proposed the structures, r²SCAN+rVV10 converged them, and any other method is a single point on those. Where 17 saddles from the same search were set against experiments, mostly for small molecules on silicon and metals, r²SCAN+rVV10's energy from the gas was off by 0.38 eV on average (70% of their mean size), and too low in 16. Against seven measured activation energies of eliminations from silanes, halodisilanes and germanes in the gas, r²SCAN+rVV10 with zero-point terms was off by 0.18 eV on average (8%), and missed our mark on the changes between like reactions (0.28 eV off, or about 100% of their mean size). On those molecules ωB97M-V (7%) and CCSD(T) (5%) met our marks. The highest step of one atom's removal didn't predict the measured activation energies of eight whole etches of Si and SiO₂, and missed our mark. Three of those, all by halogens or their atoms, had a stage for which no path to a stable product was found, and the other five were off by 0.8 eV on average (about 80%). These checks, and any counts of repeated searches, are from calculations in our DFT code, another code. The quickest 26 of 28 steps that were searched afresh in both codes had the same sort of outcome, though in one a search found only a part of the path. Their r²SCAN+rVV10 barriers and other energies differed by a mean 0.018 eV (under 2%), and by at most 0.05 eV but for two reaction energies (0.13 and 0.28 eV), whose searches probably found different products. The other 2 weren't compared. RPBE has no dispersion term, so can put a state that dispersion binds, as it does a large adsorbed molecule, far too high. The methods' agreement is therefore also counted without it. A value “on a cluster” is a hybrid's on the slab, corrected to the named method on a cluster that is cut from it, and so isn't independent of that hybrid's."], "members": [{"member": "0, (*O)₃SiF, bond to *O (a back bond)", "note": "Its own record lists a doubt.", "r²SCAN+rVV10": 0.69, "HSE06-D3(BJ)": 0.72, "rev-vdW-DF2": 0.72, "RPBE": 0.7, "ωB97M-V on a cluster": 0.77}, {"member": "1, (*O)₂SiF₂, bond to *O (a back bond)", "note": "Its own record lists a doubt. ", "r²SCAN+rVV10": 1.19, "HSE06-D3(BJ)": 1.25, "rev-vdW-DF2": 1.11, "RPBE": 1.35, "ωB97M-V on a cluster": 1.33}, {"member": "2, (*O)SiF₃, bond to *O (a back bond)", "note": "Its own record lists a doubt.", "r²SCAN+rVV10": 1.04, "CCSD(T) on a cluster": 1.27, "HSE06-D3(BJ)": 1.09, "rev-vdW-DF2": 0.97, "RPBE": 1.23, "ωB97M-V on a cluster": 1.15}], "agreement": {"margin": 0.03, "all methods but RPBE and ωB97M-V on a cluster and CCSD(T) on a cluster": {"on_each_member's_sign": {"agree": 3, "disagree": 0}, "on_each_pair's_order": {"agree": 3, "disagree": 0}}, "all methods": {"on_each_member's_sign": {"agree": 3, "disagree": 0}, "on_each_pair's_order": {"agree": 3, "disagree": 0}}, "HSE06-D3(BJ) against r²SCAN+rVV10": {"on_each_member's_sign": {"agree": 3, "disagree": 0}, "on_each_pair's_order": {"agree": 3, "disagree": 0}, "mean_difference": 0.0467, "mean_absolute_difference_as_percent_of_the_mean_size": 4.8, "mean_absolute_difference_in_changes_between_members_as_percent_of_their_mean_size": 6.0}, "rev-vdW-DF2 against r²SCAN+rVV10": {"on_each_member's_sign": {"agree": 3, "disagree": 0}, "on_each_pair's_order": {"agree": 3, "disagree": 0}, "mean_difference": -0.04, "mean_absolute_difference_as_percent_of_the_mean_size": 6.2, "mean_absolute_difference_in_changes_between_members_as_percent_of_their_mean_size": 22.0}, "RPBE against r²SCAN+rVV10": {"on_each_member's_sign": {"agree": 3, "disagree": 0}, "on_each_pair's_order": {"agree": 3, "disagree": 0}, "mean_difference": 0.12, "mean_absolute_difference_as_percent_of_the_mean_size": 12.3, "mean_absolute_difference_in_changes_between_members_as_percent_of_their_mean_size": 36.0}, "ωB97M-V on a cluster against r²SCAN+rVV10": {"on_each_member's_sign": {"agree": 3, "disagree": 0}, "on_each_pair's_order": {"agree": 3, "disagree": 0}, "mean_difference": 0.11, "mean_absolute_difference_as_percent_of_the_mean_size": 11.3, "mean_absolute_difference_in_changes_between_members_as_percent_of_their_mean_size": 12.0}}}, {"quantity": "the largest rise on the whole way from the reactants to the products, any desorption included, in eV", "methods_and_checks": ["Plane-wave PAW DFT on slabs in VASP 6.6.1, with no zero-point terms. A learned potential proposed the structures, r²SCAN+rVV10 converged them, and any other method is a single point on those. Where 17 saddles from the same search were set against experiments, mostly for small molecules on silicon and metals, r²SCAN+rVV10's energy from the gas was off by 0.38 eV on average (70% of their mean size), and too low in 16. Against seven measured activation energies of eliminations from silanes, halodisilanes and germanes in the gas, r²SCAN+rVV10 with zero-point terms was off by 0.18 eV on average (8%), and missed our mark on the changes between like reactions (0.28 eV off, or about 100% of their mean size). On those molecules ωB97M-V (7%) and CCSD(T) (5%) met our marks. The highest step of one atom's removal didn't predict the measured activation energies of eight whole etches of Si and SiO₂, and missed our mark. Three of those, all by halogens or their atoms, had a stage for which no path to a stable product was found, and the other five were off by 0.8 eV on average (about 80%). These checks, and any counts of repeated searches, are from calculations in our DFT code, another code. The quickest 26 of 28 steps that were searched afresh in both codes had the same sort of outcome, though in one a search found only a part of the path. Their r²SCAN+rVV10 barriers and other energies differed by a mean 0.018 eV (under 2%), and by at most 0.05 eV but for two reaction energies (0.13 and 0.28 eV), whose searches probably found different products. The other 2 weren't compared. RPBE has no dispersion term, so can put a state that dispersion binds, as it does a large adsorbed molecule, far too high. The methods' agreement is therefore also counted without it. A value “on a cluster” is a hybrid's on the slab, corrected to the named method on a cluster that is cut from it, and so isn't independent of that hybrid's."], "members": [{"member": "0, (*O)₃SiF, bond to *O (a back bond)", "note": "Its own record lists a doubt.", "r²SCAN+rVV10": 0.69, "HSE06-D3(BJ)": 0.72, "rev-vdW-DF2": 0.72, "RPBE": 0.7, "ωB97M-V on a cluster": 0.77}, {"member": "1, (*O)₂SiF₂, bond to *O (a back bond)", "note": "Its own record lists a doubt. ", "r²SCAN+rVV10": 1.19, "HSE06-D3(BJ)": 1.25, "rev-vdW-DF2": 1.11, "RPBE": 1.52, "ωB97M-V on a cluster": 1.33}, {"member": "2, (*O)SiF₃, bond to *O (a back bond)", "note": "Its own record lists a doubt.", "r²SCAN+rVV10": 1.04, "CCSD(T) on a cluster": 1.27, "HSE06-D3(BJ)": 1.09, "rev-vdW-DF2": 0.97, "RPBE": 1.23, "ωB97M-V on a cluster": 1.15}], "agreement": {"margin": 0.03, "all methods but RPBE and ωB97M-V on a cluster and CCSD(T) on a cluster": {"on_each_member's_sign": {"agree": 3, "disagree": 0}, "on_each_pair's_order": {"agree": 3, "disagree": 0}}, "all methods": {"on_each_member's_sign": {"agree": 3, "disagree": 0}, "on_each_pair's_order": {"agree": 3, "disagree": 0}}, "HSE06-D3(BJ) against r²SCAN+rVV10": {"on_each_member's_sign": {"agree": 3, "disagree": 0}, "on_each_pair's_order": {"agree": 3, "disagree": 0}, "mean_difference": 0.0467, "mean_absolute_difference_as_percent_of_the_mean_size": 4.8, "mean_absolute_difference_in_changes_between_members_as_percent_of_their_mean_size": 6.0}, "rev-vdW-DF2 against r²SCAN+rVV10": {"on_each_member's_sign": {"agree": 3, "disagree": 0}, "on_each_pair's_order": {"agree": 3, "disagree": 0}, "mean_difference": -0.04, "mean_absolute_difference_as_percent_of_the_mean_size": 6.2, "mean_absolute_difference_in_changes_between_members_as_percent_of_their_mean_size": 22.0}, "RPBE against r²SCAN+rVV10": {"on_each_member's_sign": {"agree": 3, "disagree": 0}, "on_each_pair's_order": {"agree": 3, "disagree": 0}, "mean_difference": 0.177, "mean_absolute_difference_as_percent_of_the_mean_size": 18.2, "mean_absolute_difference_in_changes_between_members_as_percent_of_their_mean_size": 64.0}, "ωB97M-V on a cluster against r²SCAN+rVV10": {"on_each_member's_sign": {"agree": 3, "disagree": 0}, "on_each_pair's_order": {"agree": 3, "disagree": 0}, "mean_difference": 0.11, "mean_absolute_difference_as_percent_of_the_mean_size": 11.3, "mean_absolute_difference_in_changes_between_members_as_percent_of_their_mean_size": 12.0}}}, {"quantity": "the saddle's energy from the gas, in eV", "methods_and_checks": ["Plane-wave PAW DFT on slabs in VASP 6.6.1, with no zero-point terms. A learned potential proposed the structures, r²SCAN+rVV10 converged them, and any other method is a single point on those. Where 17 saddles from the same search were set against experiments, mostly for small molecules on silicon and metals, r²SCAN+rVV10's energy from the gas was off by 0.38 eV on average (70% of their mean size), and too low in 16. Against seven measured activation energies of eliminations from silanes, halodisilanes and germanes in the gas, r²SCAN+rVV10 with zero-point terms was off by 0.18 eV on average (8%), and missed our mark on the changes between like reactions (0.28 eV off, or about 100% of their mean size). On those molecules ωB97M-V (7%) and CCSD(T) (5%) met our marks. The highest step of one atom's removal didn't predict the measured activation energies of eight whole etches of Si and SiO₂, and missed our mark. Three of those, all by halogens or their atoms, had a stage for which no path to a stable product was found, and the other five were off by 0.8 eV on average (about 80%). These checks, and any counts of repeated searches, are from calculations in our DFT code, another code. The quickest 26 of 28 steps that were searched afresh in both codes had the same sort of outcome, though in one a search found only a part of the path. Their r²SCAN+rVV10 barriers and other energies differed by a mean 0.018 eV (under 2%), and by at most 0.05 eV but for two reaction energies (0.13 and 0.28 eV), whose searches probably found different products. The other 2 weren't compared. RPBE has no dispersion term, so can put a state that dispersion binds, as it does a large adsorbed molecule, far too high. The methods' agreement is therefore also counted without it. A value “on a cluster” is a hybrid's on the slab, corrected to the named method on a cluster that is cut from it, and so isn't independent of that hybrid's."], "members": [{"member": "0, (*O)₃SiF, bond to *O (a back bond)", "note": "Its own record lists a doubt.", "r²SCAN+rVV10": -0.07, "HSE06-D3(BJ)": 0.04, "rev-vdW-DF2": 0.03, "RPBE": 0.63, "ωB97M-V on a cluster": 0.08}, {"member": "1, (*O)₂SiF₂, bond to *O (a back bond)", "note": "Its own record lists a doubt.", "r²SCAN+rVV10": 0.67, "HSE06-D3(BJ)": 0.84, "rev-vdW-DF2": 0.67, "RPBE": 1.52, "ωB97M-V on a cluster": 0.86}, {"member": "2, (*O)SiF₃, bond to *O (a back bond)", "note": "Its own record lists a doubt.", "r²SCAN+rVV10": 0.41, "CCSD(T) on a cluster": 0.73, "HSE06-D3(BJ)": 0.55, "rev-vdW-DF2": 0.42, "RPBE": 1.1, "ωB97M-V on a cluster": 0.59}], "agreement": {"margin": 0.03, "all methods but RPBE and ωB97M-V on a cluster and CCSD(T) on a cluster": {"on_each_member's_sign": {"agree": 2, "disagree": 1}, "on_each_pair's_order": {"agree": 3, "disagree": 0}}, "all methods": {"on_each_member's_sign": {"agree": 2, "disagree": 1}, "on_each_pair's_order": {"agree": 3, "disagree": 0}}, "HSE06-D3(BJ) against r²SCAN+rVV10": {"on_each_member's_sign": {"agree": 2, "disagree": 1}, "on_each_pair's_order": {"agree": 3, "disagree": 0}, "mean_difference": 0.14, "mean_absolute_difference_as_percent_of_the_mean_size": 36.5, "mean_absolute_difference_in_changes_between_members_as_percent_of_their_mean_size": 8.1}, "rev-vdW-DF2 against r²SCAN+rVV10": {"on_each_member's_sign": {"agree": 2, "disagree": 0, "too_close_to_tell": 1}, "on_each_pair's_order": {"agree": 3, "disagree": 0}, "mean_difference": 0.0367, "mean_absolute_difference_as_percent_of_the_mean_size": 9.6, "mean_absolute_difference_in_changes_between_members_as_percent_of_their_mean_size": 13.5}, "RPBE against r²SCAN+rVV10": {"on_each_member's_sign": {"agree": 2, "disagree": 1}, "on_each_pair's_order": {"agree": 3, "disagree": 0}, "mean_difference": 0.747, "mean_absolute_difference_as_percent_of_the_mean_size": 194.8, "mean_absolute_difference_in_changes_between_members_as_percent_of_their_mean_size": 21.6}, "ωB97M-V on a cluster against r²SCAN+rVV10": {"on_each_member's_sign": {"agree": 2, "disagree": 1}, "on_each_pair's_order": {"agree": 3, "disagree": 0}, "mean_difference": 0.173, "mean_absolute_difference_as_percent_of_the_mean_size": 45.2, "mean_absolute_difference_in_changes_between_members_as_percent_of_their_mean_size": 5.4}}}, {"quantity": "the adsorption energy, in eV", "methods_and_checks": ["Plane-wave PAW DFT on slabs in VASP 6.6.1, with no zero-point terms. A learned potential proposed the structures, r²SCAN+rVV10 converged them, and any other method is a single point on those. Where 17 saddles from the same search were set against experiments, mostly for small molecules on silicon and metals, r²SCAN+rVV10's energy from the gas was off by 0.38 eV on average (70% of their mean size), and too low in 16. Against seven measured activation energies of eliminations from silanes, halodisilanes and germanes in the gas, r²SCAN+rVV10 with zero-point terms was off by 0.18 eV on average (8%), and missed our mark on the changes between like reactions (0.28 eV off, or about 100% of their mean size). On those molecules ωB97M-V (7%) and CCSD(T) (5%) met our marks. The highest step of one atom's removal didn't predict the measured activation energies of eight whole etches of Si and SiO₂, and missed our mark. Three of those, all by halogens or their atoms, had a stage for which no path to a stable product was found, and the other five were off by 0.8 eV on average (about 80%). These checks, and any counts of repeated searches, are from calculations in our DFT code, another code. The quickest 26 of 28 steps that were searched afresh in both codes had the same sort of outcome, though in one a search found only a part of the path. Their r²SCAN+rVV10 barriers and other energies differed by a mean 0.018 eV (under 2%), and by at most 0.05 eV but for two reaction energies (0.13 and 0.28 eV), whose searches probably found different products. The other 2 weren't compared. RPBE has no dispersion term, so can put a state that dispersion binds, as it does a large adsorbed molecule, far too high. The methods' agreement is therefore also counted without it. A value “on a cluster” is a hybrid's on the slab, corrected to the named method on a cluster that is cut from it, and so isn't independent of that hybrid's."], "members": [{"member": "0, (*O)₃SiF, bond to *O (a back bond)", "note": "Its own record lists a doubt.", "r²SCAN+rVV10": -0.77, "HSE06-D3(BJ)": -0.68, "rev-vdW-DF2": -0.69, "RPBE": -0.06, "ωB97M-V on a cluster": -0.69}, {"member": "1, (*O)₂SiF₂, bond to *O (a back bond)", "note": "Its own record lists a doubt. ", "r²SCAN+rVV10": -0.52, "HSE06-D3(BJ)": -0.41, "rev-vdW-DF2": -0.44, "RPBE": 0.17, "ωB97M-V on a cluster": -0.47}, {"member": "2, (*O)SiF₃, bond to *O (a back bond)", "note": "Its own record lists a doubt.", "r²SCAN+rVV10": -0.63, "CCSD(T) on a cluster": -0.54, "HSE06-D3(BJ)": -0.54, "rev-vdW-DF2": -0.55, "RPBE": -0.13, "ωB97M-V on a cluster": -0.56}], "agreement": {"margin": 0.03, "all methods but RPBE and ωB97M-V on a cluster and CCSD(T) on a cluster": {"on_each_member's_sign": {"agree": 3, "disagree": 0}, "on_each_pair's_order": {"agree": 3, "disagree": 0}}, "all methods": {"on_each_member's_sign": {"agree": 2, "disagree": 1}, "on_each_pair's_order": {"agree": 2, "disagree": 1}}, "HSE06-D3(BJ) against r²SCAN+rVV10": {"on_each_member's_sign": {"agree": 3, "disagree": 0}, "on_each_pair's_order": {"agree": 3, "disagree": 0}, "mean_difference": 0.0967, "mean_absolute_difference_as_percent_of_the_mean_size": 15.1, "mean_absolute_difference_in_changes_between_members_as_percent_of_their_mean_size": 8.0}, "rev-vdW-DF2 against r²SCAN+rVV10": {"on_each_member's_sign": {"agree": 3, "disagree": 0}, "on_each_pair's_order": {"agree": 3, "disagree": 0}, "mean_difference": 0.08, "mean_absolute_difference_as_percent_of_the_mean_size": 12.5, "mean_absolute_difference_in_changes_between_members_as_percent_of_their_mean_size": 0.0}, "RPBE against r²SCAN+rVV10": {"on_each_member's_sign": {"agree": 2, "disagree": 1}, "on_each_pair's_order": {"agree": 2, "disagree": 1}, "mean_difference": 0.633, "mean_absolute_difference_as_percent_of_the_mean_size": 99.0, "mean_absolute_difference_in_changes_between_members_as_percent_of_their_mean_size": 84.0}, "ωB97M-V on a cluster against r²SCAN+rVV10": {"on_each_member's_sign": {"agree": 3, "disagree": 0}, "on_each_pair's_order": {"agree": 3, "disagree": 0}, "mean_difference": 0.0667, "mean_absolute_difference_as_percent_of_the_mean_size": 10.4, "mean_absolute_difference_in_changes_between_members_as_percent_of_their_mean_size": 12.0}}}, {"quantity": "the reaction energy, in eV", "methods_and_checks": ["Plane-wave PAW DFT on slabs in VASP 6.6.1, with no zero-point terms. A learned potential proposed the structures, r²SCAN+rVV10 converged them, and any other method is a single point on those. Where 17 saddles from the same search were set against experiments, mostly for small molecules on silicon and metals, r²SCAN+rVV10's energy from the gas was off by 0.38 eV on average (70% of their mean size), and too low in 16. Against seven measured activation energies of eliminations from silanes, halodisilanes and germanes in the gas, r²SCAN+rVV10 with zero-point terms was off by 0.18 eV on average (8%), and missed our mark on the changes between like reactions (0.28 eV off, or about 100% of their mean size). On those molecules ωB97M-V (7%) and CCSD(T) (5%) met our marks. The highest step of one atom's removal didn't predict the measured activation energies of eight whole etches of Si and SiO₂, and missed our mark. Three of those, all by halogens or their atoms, had a stage for which no path to a stable product was found, and the other five were off by 0.8 eV on average (about 80%). These checks, and any counts of repeated searches, are from calculations in our DFT code, another code. The quickest 26 of 28 steps that were searched afresh in both codes had the same sort of outcome, though in one a search found only a part of the path. Their r²SCAN+rVV10 barriers and other energies differed by a mean 0.018 eV (under 2%), and by at most 0.05 eV but for two reaction energies (0.13 and 0.28 eV), whose searches probably found different products. The other 2 weren't compared. RPBE has no dispersion term, so can put a state that dispersion binds, as it does a large adsorbed molecule, far too high. The methods' agreement is therefore also counted without it. A value “on a cluster” is a hybrid's on the slab, corrected to the named method on a cluster that is cut from it, and so isn't independent of that hybrid's."], "members": [{"member": "0, (*O)₃SiF, bond to *O (a back bond)", "note": "Its own record lists a doubt. It's to the lowest product found. The path's own is -1.76 eV in r²SCAN+rVV10.", "r²SCAN+rVV10": -1.81, "HSE06-D3(BJ)": -1.76, "rev-vdW-DF2": -1.49, "RPBE": -1.02}, {"member": "1, (*O)₂SiF₂, bond to *O (a back bond)", "note": "Its own record lists a doubt.", "r²SCAN+rVV10": -0.83, "HSE06-D3(BJ)": -0.81, "rev-vdW-DF2": -0.83, "RPBE": -0.45, "ωB97M-V on a cluster": -0.8}, {"member": "2, (*O)SiF₃, bond to *O (a back bond)", "note": "Its own record lists a doubt.", "CCSD(T) on a cluster": 0.49, "HSE06-D3(BJ)": 0.45, "rev-vdW-DF2": 0.39, "RPBE": 0.06, "ωB97M-V on a cluster": 0.46}]}]}